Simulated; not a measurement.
{"formula": "Sc2NiAs", "space_group": "Amm2", "property": "magnetic ground state among collinear orders", "method": {"name": "r²SCAN", "program": "dft", "known_error": "On metals of V to Ni other than oxides and halides in our tests, it told rightly whether a magnet has a net moment or is an antiferromagnet in 82 of 96, made strong magnets' net moments 14% too large on average, and gave moments to 13 of 22 that have no magnetic order. Its competing phases and elements may have used any of our builds. Put on one zero, their energies agreed within 0.13 meV per atom in nine of ten, but about one magnetic run in fifty ended in another state."}, "structure": {"cell": {"a": 3.835, "b": 3.705, "c": 9.939}, "sites": [["Sc", "2a", 0, 0, 0], ["Sc", "2b", 0.5, 0, 0.2857], ["Ni", "2a", 0, 0, 0.7297], ["As", "2b", 0.5, 0, 0.5705]], "relaxed_in": "r²SCAN", "starting_structure": "a calculated one from the Alexandria database"}, "values": {"magnetic_order": "none", "kind_of_order_is_decided_in_this_method": true, "net_moment_μB_per_formula_unit": 0.0}, "ground_state": {"method": "r²SCAN", "program": "dft", "energy_above_hull_meV_per_atom": 36}, "notes_on_the_results": {"notes": ["No lower state came from starting with parallel spins."]}}